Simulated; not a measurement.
{"formula": "GdOs2Si2", "space_group": "I4/mmm", "property": "Mössbauer parameters", "of": {"nucleus": "189Os"}, "method": {"name": "r²SCAN", "program": "dft", "known_error": "These runs use the DFT code's usual PAW data, as the ground state did."}, "notes": ["The parameters are for atoms at rest. Velocities are for the γ ray of 36.2 keV. The coupling is eQVzz, for the ground level's tabulated quadrupole moment Q of +860 mb (Stone, IAEA, INDC(NDS)-0833, 2021).", "The hyperfine field rests on the calculated magnetic order, leaves out its orbital and dipolar parts, which can be as large, and isn't given as a value. It has hardly been tested at this nucleus, and may be several times off.", "The isomer shift is against a source of ¹⁸⁹Ir, from the density at the nucleus by a straight line that is fitted to the measured shifts of 5 sites. So few sites, none of them in an alloy, make the known error itself unsure, and three of them are complex ions, which we calculated in salts of our own choice. We haven't compared this nucleus's calculated couplings with measured ones.", "Spin–orbit coupling is left out, which can move the gradients at and beside Gd and Os. In our tests it moved some heavy elements' by next to nothing, and Bi's in Bi₂Se₃ by over half.", "The gradients are those of the magnetic state, whose order, uneven filling of the orbitals or slight distortion can give a site a gradient or an asymmetry that the structure's symmetry forbids.", "The remaining notes are on the crystal's structure and ground state.", "A non-collinear magnetic order, of which none was calculated, may be lower.", "r²SCAN can choose the wrong magnetic order in a metal."], "caution": "The crystal's structure or ground state is in some doubt; see the notes after the results.", "values": {"sites": {"Os": {"isomer_shift_mm_per_s": 0.16, "quadrupole_coupling_mm_per_s": 13.24, "Vzz_1e21_V_per_m2": 18.6, "asymmetry": 0, "Vzz_axis": "along c", "contact_hyperfine_field_T": null}}}, "structure": {"cell": {"a": 4.174, "c": 9.679}, "sites": [["Gd", "2a", 0, 0, 0], ["Os", "4d", 0, 0.5, 0.25], ["Si", "4e", 0, 0, 0.3694]], "relaxed_in": "r²SCAN", "starting_structure": "a calculated one from the Materials Project"}, "ground_state": {"method": "r²SCAN", "program": "dft", "energy_above_hull_meV_per_atom": 0, "magnetic_order": "ferromagnetic", "kind_of_order_is_decided_in_this_method": false}, "notes_on_the_results": {"notes": ["At Os the calculation gives a contact hyperfine field of −13.4 T, counted as positive along the crystal's net spin moment.", "By Löwdin's projections in the DFT code, Os's d orbitals hold 7.26 electrons, and dxy + dx²−y² − (dxz + dyz)/2 − dz² is −0.18, with z along the axis of Vzz. These counts move charge from anions to cations, so they compare only between sites with like neighbours, and to about 0.03 electron. A positive imbalance makes Vzz more positive, but uneven p orbitals, which aren't counted, often outweigh it.", "The remaining notes are on the crystal's structure and ground state.", "The magnetic order is undecided, since the lowest states are too close to rank with confidence."]}, "run_times": {"this_property": ["r²SCAN single point with electric field gradients (5 atoms, 4,800 k-points, spin-polarised): 99 s on 4 vCPUs (Intel Xeon).", "r²SCAN single point with electric field gradients on a coarser k-mesh as a check (5 atoms, 2,025 k-points, spin-polarised): 1.9 min on 4 vCPUs (Intel Xeon).", "r²SCAN single point (5 atoms, 12×12×12 k-mesh, spin-polarised): 56 s on 4 vCPUs (AMD EPYC).", "Together these used 18 vCPU-minutes."]}}